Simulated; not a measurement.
{"formula": "Tm3Sb", "space_group": "P4_2/n", "property": "magnetic ground state among collinear orders", "method": {"name": "r²SCAN+rVV10", "program": "our DFT code", "known_error": "On metals with no moment on V to Ni or in an f shell in our tests, it told rightly whether a magnet has a net moment or is an antiferromagnet in 4 of 7, gave moments to 7 of 18 that have no magnetic order, and made weak magnets' moments several times too large. Its competing phases and elements may have used any of our builds. Put on one zero, their energies agreed within 0.13 meV per atom in nine of ten, but about one magnetic run in fifty ended in another state."}, "notes": ["The moments are spins alone, and a site's is that within a sphere whose radius is about 0.4 of its atom's shortest bond.", "A label such as Tm1 counts that element's sites, in the structure's order.", "The values with spin–orbit coupling rest on a further run, with no atom moved and the spins started along c. All the others leave it out. That run, and the one without it on the same k-points, are VASP's in r²SCAN, since our DFT code can't add it with our PAW files that hold 4f electrons in the core. VASP's hold them there too.", "Tm is calculated as trivalent, with its 4f electrons held in the core, so their moment and levels are left out. Its PAW file is pslibrary's, regenerated with an added f projector that was set by agreement with VASP.", "The ground state's values with spin–orbit coupling are our DFT code's without it, plus the changes that VASP finds in r²SCAN, since our DFT code can't add it with our PAW files that hold 4f electrons in the core."], "caution": "Some of these results are doubtful; see the notes after them.", "values": {"magnetic_order_without_4f_moments": "ferromagnetic", "kind_of_order_is_decided_in_this_method": false, "net_moment_without_4f_moments_μB_per_formula_unit": 0.69, "magnetisation_without_4f_moments_T": 0.072, "site_moments_without_4f_moments_μB": {"Tm1": 0.15, "Tm2": 0.06, "Tm3": 0.09}, "spin_polarisation_at_fermi_level_percent_without_4f_moments": -3, "with_spin_orbit": {"net_spin_moment_without_4f_moments_μB_per_formula_unit": 0.65}, "without_it_on_the_same_k_points": {"net_spin_moment_without_4f_moments_μB_per_formula_unit": 0.67}, "list_of_orders": [{"order": "parallel spins", "energy_meV_per_magnetic_atom": 0}, {"order": "no moments", "energy_meV_per_magnetic_atom": 6.2}]}, "structure": {"origin_choice": 2, "cell": {"a": 12.103, "c": 6.058}, "sites": [["Tm", "8g", 0.0343, 0.5731, 0.2345], ["Tm", "8g", 0.1046, 0.2199, 0.0376], ["Tm", "8g", 0.1413, 0.6661, 0.7127], ["Sb", "8g", 0.0504, 0.2084, 0.5419]], "relaxed_in": "r²SCAN+rVV10", "starting_structure": "a measured one from the Crystallography Open Database"}, "ground_state": {"method": "r²SCAN+rVV10", "program": "our DFT code", "energy_above_hull_meV_per_atom": null}, "notes_on_the_results": {"notes": ["By their coarse meshes of k-points, the list's energies can be several meV off.", "Its only moments lie outside the 4f shells of Tm. The real crystal's order would be set by the 4f moments, which are left out.", "The polarisation is averaged over about 0.1 eV, and is negative since it favours the minority spin.", "The magnetic order is undecided, since a rougher run with opposed spins, which are slight within the atomic spheres, ended near or below parallel spins and wasn't followed up. The values are for the lowest of the other states. DFT often gives a metal weak moments, outside its 4f shells, that the real one lacks, so this one's may not be real. In the real crystal, ordered 4f spins can induce such weak moments, and set their order.", "No state is clearly lower than this one, of those found from eight collinear starts. The list's distances and energies, per magnetic atom, are from rougher runs with fewer k-points, on the structure relaxed from parallel spins. With the two compared states relaxed and with the full k-points, the best other state lies 5.1 meV per magnetic atom higher. One rougher run, whose opposed spins are slight within the atomic spheres, ended 0.5 meV per magnetic atom above parallel spins, and isn't counted among the other states. So parallel spins may lead by less or not at all. The atoms that count as magnetic here are 2/3 of the Tm.", "Its lanthanide's own metal may have a lower magnetic order or stacking than we have counted, which could raise the energy above the hull slightly."]}}